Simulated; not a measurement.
{"formula": "ZnGeAs2", "space_group": "I-42d", "property": "effective masses", "method": {"name": "r²SCAN without spin–orbit coupling or phonons, as the bare bands' conductivity masses, averaged over each edge's carriers at 300 K", "program": "The DFT code and BoltzTraP2 26.3.1", "known_error": "In our tests against HSE06 with spin–orbit coupling, r²SCAN's mean masses were 8% off for the electrons of 12 semiconductors and 13% off for the holes of nine, which were mostly too light."}, "notes": ["A carrier's mass is the harmonic mean over directions.", "The distance to the next band is the least at one k-point, among the states within 0.1 eV of the edge."], "caution": "The crystal's structure or ground state is in some doubt; see the notes after the results.", "values": {"electron_mass_mₑ": 0.051, "electron_masses_by_direction_mₑ": {"in the ab plane": 0.053, "along c": 0.048}, "electron_density_of_states_mass_mₑ": 0.046, "effective_density_of_conduction_states_at_300_K_per_cm3": 2.5e+17, "conduction_bottom_at": "Γ", "distance_to_the_next_conduction_band_eV": 0.81, "hole_mass_mₑ": 0.3, "hole_masses_by_direction_mₑ": {"in the ab plane": 0.33, "along c": 0.27}, "hole_density_of_states_mass_mₑ": 0.43, "effective_density_of_valence_states_at_300_K_per_cm3": 7e+18, "valence_top_at": "Γ", "distance_to_the_next_valence_band_eV": 0.02}, "measured": ["Measured: hole mass 0.4 m_e (chalcopyrite)."], "structure": {"cell": {"a": 5.672, "c": 11.203}, "sites": [["Zn", "4a", 0, 0, 0], ["Ge", "4b", 0, 0, 0.5], ["As", "8d", 0.2509, 0.25, 0.125]], "relaxed_in": "r²SCAN", "starting_structure": "a measured one from the Crystallography Open Database"}, "ground_state": {"method": "r²SCAN", "program": "dft", "energy_above_hull_meV_per_atom": 0, "magnetic_order": "none"}, "notes_on_the_results": {"notes": ["The remaining notes are on the crystal's structure and ground state.", "Only estimates put some other structures of this formula higher, so one may still be lower. They rest partly on a stored DFT result in the DFT code's r²SCAN+rVV10, shifted by a fit to the scale of the DFT code's r²SCAN, and partly on a structure that a learned potential relaxed, and DFT didn't.", "At its size, the gap in r²SCAN is typically 20 to 40% too narrow, by our tests, and can be under half the real one."]}, "run_times": {"this_property": ["r²SCAN single point with band energies, 2 runs (8 atoms, 147 k-points): 27 s (bands at 38 k-points) and 65 s (bands at 137 k-points) on 4 vCPUs (Intel Xeon).", "r²SCAN single point with band energies, 4 runs (8 atoms, 147 k-points): from 21 s (bands at 250 k-points) to 35 s (bands at 320 k-points) on 16 vCPUs (Intel Xeon), summing to 1.8 min.", "BoltzTraP2, band interpolation and Boltzmann transport (8 atoms, 5 bands, 643 irreducible k-points): 27 s on 4 vCPUs (AMD EPYC).", "Together these used 36 vCPU-minutes."]}}